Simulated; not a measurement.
{"material": "amorphous Si₂N₂O", "defect": "As in place of Si", "method": "These results are calculated by density functional theory, in the hybrid HSE06 unless a key names another functional. The film is modelled by 6 periodic cells, with no surface, which were chosen from 32 for a low energy, a wide gap and few dangling bonds. First the learned potential PET-MAD-S 1.6 quenched 1 from the melt at about 60 K/ps, with springs to keep hot anions from pairing; learned NEP potentials quenched 5 from the melt at about 4 K/ps and a chosen density, with springs against gas molecules, and the learned PET-MAD-S 1.6 annealed those. r²SCAN then aged each by keeping whichever of over 100 local disturbances lowered it, and r²SCAN+rVV10 relaxed it to zero stress. Plain r²SCAN then relaxed its atoms once more. Each site is a random Si atom of a cell. The film only relaxes about the defect, and isn't melted or annealed with it, so an impurity that was there during growth may be bonded otherwise. Our plane-wave PAW DFT code relaxed each charge at fixed volume and spin, first in r²SCAN (500 eV) from distorted starts and from the neighbouring charges' structures, and then in HSE06 (450 eV) from the best of those, at the k-point (¼, ¼, ¼), with Γ too for the band edges. Spin–orbit coupling and zero-point motion are left out. Charged cells have Kumagai and Oba's correction, and vertical levels that of Gake et al., both in our own code, with the film's dielectric constants from perturbation theory in r²SCAN, at Γ in one to three of its cells.", "known_error": "In our tests, mostly on vacancies, H and main-group guests in oxides and nitrides, a site's thermodynamic level in HSE06 moved by 0.05 eV in VASP at the same structures (root mean square), by 0.2 in a cell four times as large, and by 0.2 with 60% more starts, which moved a mean of six sites by 0.1. Most hardly moved, and a few by 1 eV or more. Those starts moved HSE06's vertical levels by 0.4 eV, and formation energies in both HSE06 and r²SCAN by 0.2, apart from two sites in Si₃N₄. Where we compared them, HSE06's gaps of such cells lay from about 1.5 eV under measured ones (SiO₂ and AlN) to about 1 over (Nb₂O₅), so whether a level near an edge is in a real film's gap isn't settled.", "check_against_measurements": "We found no measured level of an identified defect in an amorphous nitride. In HSE06, eleven vertical levels in amorphous oxides were 0.9 eV from measured absorption, photoemission and detrapping energies (root mean square), which misses our bar of 0.6, though an absorption also has the attraction that these leave out. The error in a change was 1.2 eV, against 2.1 for predicting none. HSE06's thermodynamic levels in two silicate glasses failed against redox potentials in melts: under 80% of pairs were in order, and changes were worse than predicting none. A melt compensates each charge and these cells don't, and the errors follow the defect's charge, by about 1 eV for each unit.", "definitions": "A level is the Fermi level at which two relaxed charges are equal in energy, whatever barrier lies between them. A vertical level keeps the atoms of its first charge, and has no attraction between electron and hole. Each method's edges are its own highest filled and lowest empty levels of the same cell with nothing added. They can be tail states, and they and the film's own traps can lie on the miscoordinated atoms that a fast quench leaves. U is the level at which a charge gains an electron less that at which it loses one. It is given only at sites where every carrier is on or beside the defect, and the spin on the As changes in both steps with no bond between anions made or broken, so its mean needn't be the difference of the mean levels. A carrier counts as spread if under about half of it lies in a sphere of 15 atoms' volume. So small a cell can't hold a shallow, hydrogen-like state. A state with no unpaired electron is spin-restricted. Each method has its own state of each charge, which is the lowest that it found, except that one with a spread carrier has to be 0.7 eV lower to count, and one with a carrier trapped elsewhere 0.5 eV. Charges that weren't tried can be lower, as the film itself can trap further carriers. A bond is any contact within 0.45 Å of the covalent radii's sum that no third atom bridges at over 80°. Formation energies have the Fermi level at the method's own valence edge, and exchange atoms with black As and Si. They leave out what the glass itself gained, where undoing the defect shows a gain. If the As held all the change, its formal valence would be the charge plus 4. An atom's spin or share is that in its Voronoi cell.", "charges_tried": ["+1", "0", "−1"], "site": "4 of 6", "place_angstrom": [5.79, 8.5, 8.45], "bonds_of_the_Si_that_was_there_in_r2scan": "N at 1.63, O at 1.68, N at 1.73, N at 1.78 Å", "the_host_cells_atoms_by_number_of_bonds_in_r2scan": {"N": {"2": 1, "3": 42, "4": 1}, "O": {"2": 21, "3": 1}, "Si": {"4": 43, "5": 1}}, "structure_before_relaxing_made_from_the_r2scan_host": {"lattice_angstrom": [[10.914, -0.054, 0.13], [-0.053, 10.966, 0.241], [0.13, 0.241, 10.804]], "positions_angstrom": {"N1": [7.07, 7.89, 7.65], "N2": [8.35, 8.56, 3.06], "N3": [9.15, 5.31, 3.82], "N4": [4.66, 2.95, 1.29], "N5": [0.16, 7.31, 9.92], "N6": [0.18, 7.77, 3.77], "N7": [9.4, 1.36, 2.13], "N8": [4.72, 7.59, 9.45], "N9": [7.15, 4.11, 5.3], "N10": [1.96, 6.48, 0.44], "N11": [10.13, 6.5, 1.86], "N12": [2.48, 6.41, 8.42], "N13": [0.32, 10.53, 9.38], "N14": [7.04, 9.57, 5.29], "N15": [10.69, 0.41, 7.08], "N16": [4.58, 2.88, 9.33], "N17": [0.65, 8.8, 1.21], "N18": [1.11, 5.06, 3.79], "N19": [4.57, 0.67, 7.57], "N20": [6.7, 1.43, 5.86], "N21": [6.26, 9.37, 9.93], "N22": [10.74, 10.15, 3.73], "N23": [9.74, 8.45, 8.15], "N24": [2.72, 9.41, 2.91], "N25": [6.81, 4.29, 10.28], "N26": [9.08, 0.67, 4.9], "N27": [0.22, 2.04, 4.36], "N28": [8.83, 8.58, 10.92], "N29": [4.14, 2.86, 6.56], "N30": [2.09, 1.67, 8.58], "N31": [4.63, 4.91, 4.65], "N32": [6.81, 4.12, 2.55], "N33": [9.22, 5.74, 6.67], "N34": [9.28, 2.9, 6.58], "N35": [4.42, 7.42, 1.33], "N36": [1.86, 0.17, 0.3], "N37": [9.03, 4.03, 0.93], "N38": [4.16, 11.0, 5.42], "N39": [3.83, 0.69, 2.48], "N40": [4.1, 5.25, 10.42], "N41": [7.07, 0.14, 3.15], "N42": [5.15, 9.08, 3.41], "N43": [2.75, 3.19, 3.56], "N44": [4.99, 5.14, 7.8], "O45": [4.12, 9.87, 0.55], "O46": [9.26, 8.27, 5.68], "O47": [2.71, 5.19, 6.16], "O48": [7.08, 1.91, 0.96], "O49": [8.5, 10.62, 9.13], "O50": [2.2, 10.32, 7.25], "O51": [0.53, 4.55, 7.42], "O52": [0.39, 3.21, 2.02], "O53": [0.66, 7.03, 6.59], "O54": [3.16, 6.91, 3.8], "O55": [2.4, 3.08, 10.89], "O56": [7.64, 10.5, 0.95], "O57": [7.62, 6.35, 1.67], "O58": [9.33, 3.99, 8.99], "O59": [6.92, 3.19, 7.84], "O60": [5.27, 2.46, 3.88], "O61": [7.24, 6.82, 5.12], "O62": [8.61, 6.26, 9.69], "O63": [4.64, 9.01, 7.33], "O64": [10.91, 2.27, 10.65], "O65": [2.31, 8.95, 9.78], "O66": [3.49, 5.1, 2.18], "Si67": [10.14, 1.57, 5.9], "Si68": [4.92, 8.69, 10.79], "Si69": [10.18, 0.81, 3.57], "Si70": [3.12, 10.66, 1.51], "Si71": [9.83, 4.28, 7.47], "Si72": [10.1, 2.67, 1.21], "Si73": [4.06, 10.4, 3.85], "Si74": [8.49, 4.71, 10.17], "Si75": [4.24, 4.56, 6.29], "Si76": [7.34, 8.14, 6.09], "Si77": [5.95, 3.99, 4.05], "Si78": [0.45, 7.12, 0.78], "Si79": [3.76, 2.05, 8.1], "Si80": [3.02, 5.13, 3.75], "Si81": [7.46, 0.29, 4.84], "Si82": [9.49, 7.61, 9.65], "Si83": [1.08, 3.31, 3.5], "Si84": [1.27, 9.93, 10.63], "Si85": [4.96, 1.43, 6.0], "Si86": [6.85, 9.4, 3.58], "Si87": [3.91, 3.59, 10.72], "Si88": [3.82, 10.33, 7.02], "Si89": [7.53, 2.85, 6.39], "Si90": [4.01, 2.37, 2.79], "Si91": [1.83, 7.37, 9.63], "Si92": [4.12, 6.09, 8.93], "Si93": [8.19, 5.49, 5.26], "Si94": [9.91, 10.19, 8.44], "Si95": [7.82, 0.76, 1.75], "Si96": [9.74, 8.76, 4.12], "Si97": [0.96, 9.08, 2.88], "Si98": [8.3, 4.97, 2.28], "Si99": [8.69, 7.56, 1.66], "Si100": [5.88, 3.93, 8.82], "Si101": [3.5, 6.02, 0.91], "Si102": [1.57, 5.78, 7.13], "Si103": [6.31, 3.32, 1.07], "Si104": [1.55, 1.88, 10.25], "Si105": [3.93, 7.98, 2.88], "Si106": [10.0, 7.32, 6.88], "Si107": [7.79, 9.88, 10.4], "Si108": [1.26, 0.34, 7.84], "Si109": [10.73, 6.05, 3.49], "As110": [5.79, 8.5, 8.45]}}, "gap_in_hse06_ev": 4.78, "gap_in_r2scan_ev": 3.81, "levels": [{"charges": "+1/0", "above_valence_edge_in_hse06_ev": 2.27, "below_conduction_edge_in_hse06_ev": 2.51, "above_valence_edge_in_r2scan_ev": 1.45}, {"charges": "0/−1", "above_valence_edge_in_hse06_ev": 2.09, "below_conduction_edge_in_hse06_ev": 2.69, "above_valence_edge_in_r2scan_ev": 1.36}, {"charges": "+1/−1", "above_valence_edge_in_hse06_ev": 2.18, "below_conduction_edge_in_hse06_ev": 2.6, "above_valence_edge_in_r2scan_ev": 1.41}], "vertical_levels": [{"from_charge": "+1", "to_charge": "0", "above_valence_edge_in_hse06_ev": 4.42, "below_conduction_edge_in_hse06_ev": 0.36}, {"from_charge": "0", "to_charge": "+1", "above_valence_edge_in_hse06_ev": 0.53, "below_conduction_edge_in_hse06_ev": 4.24}, {"from_charge": "0", "to_charge": "−1", "above_valence_edge_in_hse06_ev": 3.73, "below_conduction_edge_in_hse06_ev": 1.05}, {"from_charge": "−1", "to_charge": "0", "above_valence_edge_in_hse06_ev": 0.74, "below_conduction_edge_in_hse06_ev": 4.04}], "u_by_charge_in_hse06_ev": {"0": -0.18}, "states_in_hse06": [{"charge": "+1", "unpaired_electrons": 0, "lowest_of_the_charges_tried_at_fermi_levels": "below 2.18 eV", "formation_energy_in_r2scan_ev": 3.21, "correction_included_in_hse06_ev": 0.36, "bonds_of_the_added_As": "N at 1.66, O at 1.76, N at 1.76, N at 1.81 Å", "unpaired_electrons_tried_in_either_method": [0], "starts": {"HSE06": 1, "r²SCAN": 8}, "largest_force_ev_per_angstrom": 0.013}, {"charge": "0", "unpaired_electrons": 1, "carriers": "on or beside the defect", "formation_energy_in_r2scan_ev": 4.65, "bonds_of_the_added_As": "N at 1.73, N at 1.85, O at 1.97, N at 2.01 Å", "atoms_with_most_spin": [{"atom": "As110", "spin": 0.37}, {"atom": "N21", "spin": 0.17, "from_the_added_atom_angstrom": 2.0, "bonds": "Si at 1.66, Si at 1.68, As at 2.01 Å"}, {"atom": "O63", "spin": 0.17, "from_the_added_atom_angstrom": 2.0, "bonds": "Si at 1.59, As at 1.97 Å"}, {"atom": "N1", "spin": 0.16, "from_the_added_atom_angstrom": 1.7, "bonds": "Si at 1.62, As at 1.73 Å"}], "other_minima": [{"uncorrected_energy_over_this_in_hse06_ev": 0.28, "unpaired_electrons": 1}], "unpaired_electrons_tried_in_either_method": [1], "starts": {"HSE06": 2, "r²SCAN": 12}, "largest_force_ev_per_angstrom": 0.037, "relaxed_positions_of_atoms_that_moved_over_0.15_angstrom": {"N21": [6.38, 9.28, 10.19], "O50": [2.07, 10.41, 7.14], "O56": [7.87, 10.55, 0.99], "O63": [4.28, 8.83, 7.03], "Si88": [3.68, 10.29, 6.89], "Si107": [7.9, 9.86, 10.51], "As110": [5.74, 8.78, 8.35]}}, {"charge": "−1", "unpaired_electrons": 0, "carriers": "on or beside the defect", "lowest_of_the_charges_tried_at_fermi_levels": "above 2.18 eV", "formation_energy_in_r2scan_ev": 6.02, "correction_included_in_hse06_ev": 0.16, "bonds_of_the_added_As": "N at 1.75, N at 1.89, O at 1.90 Å", "other_minima": [{"uncorrected_energy_over_this_in_hse06_ev": 0.18, "unpaired_electrons": 0}], "unpaired_electrons_tried_in_either_method": [0, 2], "starts": {"HSE06": 2, "r²SCAN": 29}, "largest_force_ev_per_angstrom": 0.032, "relaxed_positions_of_atoms_that_moved_over_0.15_angstrom": {"N1": [6.8, 7.83, 7.51], "N7": [9.42, 1.58, 2.29], "N8": [4.9, 7.76, 9.55], "N15": [10.52, 0.46, 7.18], "N21": [6.58, 9.37, 11.37], "N28": [9.07, 8.52, 10.98], "N35": [4.41, 7.35, 1.47], "O45": [3.96, 9.74, 0.46], "O49": [8.35, 10.44, 9.24], "O50": [2.0, 10.45, 7.15], "O56": [8.51, 10.75, 0.92], "O63": [4.23, 8.89, 7.12], "Si68": [5.13, 8.67, 11.06], "Si86": [6.84, 9.38, 3.43], "Si88": [3.61, 10.34, 6.91], "Si92": [4.28, 6.24, 8.96], "Si95": [7.99, 0.82, 1.75], "Si107": [8.01, 9.86, 10.77], "As110": [5.71, 8.94, 8.31]}}]}